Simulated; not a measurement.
{"formula": "Hf6C5", "space_group": "C2/m", "property": "Bader charges", "method": {"name": "r²SCAN, with Bader's analysis of the density", "program": "our DFT code", "known_error": "In our tests on over 100 crystals, our DFT code's and VASP's mean charges of an element differed by 0.01 e in the median, and by about 0.3 e at most, in perchlorates, where our DFT code's match a calculation with all the electrons."}, "notes": ["A Bader charge is not an oxidation state: in a salt it's usually smaller, and in an alloy it also counts how the atoms share the space.", "Our own script averages the atoms' charges, and gives any maximum of the density on a bond between two like atoms of a non-metal or metalloid to those atoms.", "Electrons between the atoms, as in an electride, count as an atom's unless the density has a maximum there.", "The values leave out spin–orbit coupling."], "values": {"mean_charges_e": {"Hf": 1.81, "C": -2.17}, "mean_basin_volumes_Å3": {"Hf": 13.2, "C": 14.2}}, "structure": {"cell": {"a": 5.69, "b": 9.835, "c": 5.692, "beta": 109.53}, "sites": [["Hf", "4i", 0.2396, 0, 0.7618], ["Hf", "8j", 0.2408, 0.1738, 0.2462], ["C", "2a", 0, 0, 0], ["C", "4g", 0, 0.3321, 0], ["C", "4h", 0, 0.1668, 0.5]], "relaxed_in": "r²SCAN", "starting_structure": "a calculated one, made by putting other elements into a structure from the Materials Project or the Crystallography Open Database and relaxing it with the learned potential PET-OMat"}, "ground_state": {"method": "r²SCAN", "program": "our DFT code", "energy_above_hull_meV_per_atom": 0, "magnetic_order": "none"}, "run_times": {"this_property": ["Our DFT code, r²SCAN single point with Bader charges (11 atoms, 576 k-points): 15 s on 16 vCPUs (AMD EPYC)."]}}